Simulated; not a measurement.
{"formula": "SrCaAg2Sb2", "space_group": "P-3m1", "property": "band gap under pressure", "method": {"name": "r²SCAN+rVV10, from cells of slightly less and more volume with the shape and atoms relaxed, at 0 K", "program": "dft", "known_error": "In our tests of r²SCAN on nine mostly stiff crystals without moments, the gap's dE/d ln V was on average 1.0 eV from the measured one and its dE/dP 7 meV per GPa, though a soft crystal's error per GPa can be many times that."}, "caution": "Some of these results are doubtful; see the notes after them.", "structure": {"cell": {"a": 4.729, "c": 8.226}, "sites": [["Sr", "1a", 0, 0, 0], ["Ca", "1b", 0, 0, 0.5], ["Ag", "2d", "1/3", "2/3", 0.2777], ["Sb", "2d", "1/3", "2/3", 0.7419]], "relaxed_in": "r²SCAN+rVV10", "starting_structure": "a calculated one from the Alexandria database"}, "values": {"gap_slope_with_pressure_meV_per_GPa": null, "gap_slope_with_log_volume_eV": null, "least_direct_gap_slope_with_log_volume_eV": null, "hydrostatic_bulk_modulus_GPa": 46.5}, "ground_state": {"method": "r²SCAN+rVV10", "program": "dft", "energy_above_hull_meV_per_atom": 10, "band_gap_eV": 0.05, "band_gap_with_spin_orbit_eV": 0.0, "magnetic_order": "none"}, "notes_on_the_results": {"notes": ["With 1% less and more volume (steps of 0.01 in ln V), and the shape and atoms relaxed, the pressure changes by +0.47 and −0.46 GPa, which is a bulk modulus of 46.5 GPa. Each 1% of volume changes a by 0.18% and c by 0.64%.", "The r²SCAN+rVV10 gap falls under 0.05 eV, which counts as none, when squeezed, so no slope is given. From the squeezed cell to the stretched one, the conduction bands begin 0.034, 0.052 and 0.069 eV above the top of the valence bands.", "Spin–orbit coupling closes the gap in r²SCAN+rVV10, so these values, which leave it out, may be far off.", "The remaining notes are on the crystal's structure and ground state.", "In r²SCAN+rVV10, a gap as narrow as this crystal's is often half the real one, or less."]}, "run_times": {"this_property": ["r²SCAN+rVV10 relaxation in a fixed cell, 5 runs (6 atoms, 648 k-points): from 7 s (3 steps) to 15 s (4 steps) on 16 vCPUs (AMD EPYC), summing to 53 s.", "r²SCAN+rVV10 single point with band energies, 3 runs (6 atoms, 375 k-points, bands at 161 k-points): 8 to 10 s each on 16 vCPUs (AMD EPYC), summing to 27 s.", "Together these used 21 vCPU-minutes."]}}